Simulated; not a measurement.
{"formula": "Ca2ZrO4", "space_group": "Pbam", "property": "point defect", "of": {"defect": "Cl on O's site", "site": ["O", "4g", 0.2293, 0.0439, 0]}, "method": {"name": "HSE06 supercell at one k-point, with the atoms held where r²SCAN left them after a search in PBEsol, and corrected for its size", "program": "VASP 6.6.1, with our DFT code for the band gap and the permittivities, and pydefect 0.10.1 for the correction", "known_error": "Twenty donors' levels were 0.13 eV from measured ones on average, but the eight deeper than 0.1 eV were 0.3 off and the worst 1.2."}, "notes": ["Charges from +1 to −1 were calculated, in a supercell of 84 atoms whose images lie 11.4 Å apart. There, at one mean-value k-point, away from Γ, VASP relaxed eleven defect structures with PBEsol, and then, with r²SCAN, the best at each charge that the defect held. A relaxation stops, often at its first step in the second functional, once it is predicted to gain under 4 meV more in the first or 8 meV in the second, and that gain is counted. One that runs out of steps may have up to 50 meV left. The size correction (after Kumagai and Oba) uses a static permittivity of 13 to 25 by axis. Of two sites it is on the one that is lowest at a charge of +1, by 0.63 eV in PBEsol. Its other charges were started only there, and on another site its levels may differ.", "Only the nearest neighbours are listed, so longer bonds may be left out.", "The remaining notes are on the crystal's structure and ground state.", "The gap in r²SCAN is typically 20 to 30% too narrow, by our tests."], "caution": "Some of these results are doubtful; see the notes after them.", "structure": {"cell": {"a": 5.716, "b": 9.854, "c": 3.289}, "sites": [["Ca", "4g", 0.0667, 0.3197, 0], ["Zr", "2b", 0, 0, 0.5], ["O", "4g", 0.2293, 0.0439, 0], ["O", "4h", 0.1389, 0.8055, 0.5]], "relaxed_in": "r²SCAN", "starting_structure": "a calculated one from the Open Quantum Materials Database"}, "values": {"host_band_gap_eV": 5.46, "stable_charges": [1, 0], "further_charges_may_be_stable": true, "transition_levels": [{"charges": "+1/0", "above_valence_band_eV": null, "below_conduction_band_eV": null}]}, "ground_state": {"method": "r²SCAN", "program": "our DFT code", "energy_above_hull_meV_per_atom": 0, "magnetic_order": "none"}, "notes_on_the_results": {"notes": ["VASP then ran HSE06 on two of the defect's structures and on the perfect cell, with the atoms held. Those are the states that were stable in r²SCAN or might become so, and the hybrid hasn't tested any other charge. The valence-band top is the perfect cell's highest level, moved by r²SCAN's step from its k-point to the true top, and the gap of 5.5 eV is HSE06's by our DFT code.", "As the Fermi level rises through the gap, the defect's charge goes from +1 to 0. (+1/0) isn't settled: at a charge of 0, the study in r²SCAN, with self-interaction taken out, traps its electron, and the hybrid binds it less than that study does, and by under 0.6 eV if at all, on a structure from that study. It isn't known whether the defect can turn negative.", "Counting from the valence-band top, the study from r²SCAN's energies, in the same gap, has (+1/0) at 4.74 eV. That study's energy at a charge of 0 isn't plain r²SCAN's, whose self-interaction tends to spread a carrier. The trapped electron's energy is taken from its orbital, as calculated in the same structure without that carrier.", "At a charge of +1, it has 3 Ca at 2.55 to 2.89 Å, 2 Zr at 2.63 Å and 6 O at 3.03 to 3.07 Å, where O had 2 Zr at 2.15 Å, 3 Ca at 2.35 to 2.87 Å and 6 O at 2.76 to 3.21 Å, and lies 0.3 Å off the site.", "With self-interaction taken out, the study in r²SCAN traps an electron 0.73 eV from the conduction-band bottom, at a charge of 0. Methods can differ by half an eV or more on such a carrier, even on one structure.", "At a charge of −1 the extra electrons spread widely from each of the search's usual starting structures that settled in PBEsol, whose conduction band lies too low. So four distorted starting structures were relaxed again at a k-point where that band lies 0.32 eV higher. None gave a settled structure with those electrons localised in the gap. A DX centre isn't ruled out.", "These further numbers aren't settled. A state at a charge of 0 isn't counted, since a carrier is bound less than in r²SCAN with its self-interaction taken out. If it is counted, then by HSE06's own states, at +1 and 0, (+1/0) lies 0.27 eV below the conduction-band bottom.", "No starting structure put a second electron into the first one's distortion, so a state with two may lie lower than any here, which would deepen its level or add one.", "HSE06 often makes so wide a gap too narrow, by a few tenths of an eV or, in the widest, by over 2 eV, so levels may lie further from one edge or both than is given, and one just inside the true gap may be missed.", "The remaining notes are on the crystal's structure and ground state.", "Learned potentials relaxed some other structures of this formula and put them higher, and DFT didn't calculate them, so one may still be lower."]}, "run_times": {"this_property": ["Our DFT code, r²SCAN single point (14 atoms, 60 k-points): 12 s on 4 vCPUs (Intel Xeon Platinum 8259CL).", "Our DFT code, HSE06 single point with band energies (14 atoms, 30 k-points, bands at 1 k-point): 30 s on 16 vCPUs (AMD EPYC).", "Our DFT code, r²SCAN single point with band energies (14 atoms, 135 k-points, bands at 4 k-points): 13 s on 4 vCPUs (Intel Xeon 6975P-C).", "Our DFT code, r²SCAN DFPT Γ-point phonons, permittivity and Born charges with their ground state (14 atoms, 60 k-points, further k-points of its own for the field's response): 68 s on 4 vCPUs (Intel Xeon 6975P-C).", "pydefect, finite-size charge corrections, 18 runs: 2 to 4 s each on 4 vCPUs (AMD EPYC), summing to 43 s.", "Its runs, timed or not, include those on the perfect crystal, and the semilocal search for the defect's structures."]}}